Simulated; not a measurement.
{"formula": "Mg3Pd2In9", "space_group": "Immm", "property": "electric field gradients and quadrupole couplings", "method": {"name": "r²SCAN", "program": "our DFT code", "known_error": "In our tests on 74 crystals, 83 quadrupole couplings of various elements lay typically 10% from the measured ones, and within 25% four times in five, though small ones can be far off."}, "notes": ["The gradients are for atoms at rest. Vzz is the tensor's principal value of largest size. A coupling is the size of eQVzz/h, for the isotope's tabulated quadrupole moment Q (Stone, IAEA, INDC(NDS)-0833, 2021). A site's number counts its element's sites in the structure's order.", "Spin–orbit coupling is left out, which can move the gradients at and beside In. In our tests it moved some heavy elements' by next to nothing, and Bi's in Bi₂Se₃ by over half.", "The gradient at Pd is what is left of large parts that cancel. In our repeats of gradients over 0.3 × 10²¹ V/m² that passed our other checks, our DFT code's and VASP's sizes differed by over a quarter at 3 of 36 sites of Pd and 12 of 55 of Pt."], "caution": "Some of these results are doubtful; see the notes after them.", "structure": {"cell": {"a": 4.463, "b": 11.15, "c": 12.809}, "sites": [["Mg", "2a", 0, 0, 0], ["Mg", "4i", 0, 0, 0.3227], ["Pd", "4h", 0, 0.1605, 0.5], ["In", "2d", 0.5, 0, 0.5], ["In", "8l", 0, 0.2936, 0.1418], ["In", "8l", 0, 0.3717, 0.3647]], "relaxed_in": "r²SCAN", "starting_structure": "a guess, made by putting other elements into a known structure and scaling its cell"}, "values": {"sites": {"Mg1": {"Vzz_1e21_V_per_m2": 0.76, "asymmetry": 0.82, "isotope": "25Mg", "quadrupole_coupling_size_MHz": 3.66, "highest_NQR_line_MHz": 0.997}, "Mg2": {"Vzz_1e21_V_per_m2": 0.22, "asymmetry": 0.2, "isotope": "25Mg", "quadrupole_coupling_size_MHz": 1.07, "highest_NQR_line_MHz": 0.319}, "Pd": {"Vzz_1e21_V_per_m2": 2.42, "asymmetry": 0.53, "isotope": "105Pd", "quadrupole_coupling_size_MHz": 38.6, "highest_NQR_line_MHz": 11.0}, "In1": {"Vzz_1e21_V_per_m2": 6.94, "asymmetry": 0.12, "Vzz_axis": "along c", "isotope": "115In", "quadrupole_coupling_size_MHz": 130, "highest_NQR_line_MHz": 21.6}, "In2": {"Vzz_1e21_V_per_m2": -3.9, "asymmetry": 0.64, "Vzz_axis": "along a", "isotope": "115In", "quadrupole_coupling_size_MHz": 72.8, "highest_NQR_line_MHz": 11.7}, "In3": {"Vzz_1e21_V_per_m2": 2.96, "asymmetry": 0.75, "Vzz_axis": "towards a neighbouring In", "isotope": "115In", "quadrupole_coupling_size_MHz": 55.2, "highest_NQR_line_MHz": 8.76}}}, "ground_state": {"method": "r²SCAN", "program": "our DFT code", "energy_above_hull_meV_per_atom": 101, "magnetic_order": "none"}, "notes_on_the_results": {"notes": ["At In3, a coarser mesh of k-points changes the gradient by 6%.", "By Löwdin's projections, In1's p orbital along the axis of Vzz holds 0.82 electrons, and the two across it 0.86 each on average; In2's p orbital along the axis of Vzz holds 0.78 electrons, and the two across it 0.72 each on average; In3's p orbital along the axis of Vzz holds 0.78 electrons, and the two across it 0.81 each on average. These counts move charge from anions to cations, so they compare only between sites with like neighbours, and to about 0.03 electron. In our tests an imbalance of under 0.2 electron followed the gradient poorly.", "At Mg1, Mg2 and Pd, a coarser mesh of k-points may change the gradient by up to a quarter, or by 0.04 × 10²¹ V/m² where it is small.", "Where the asymmetry is near 1, Vzz's sign and axis say little."]}, "run_times": {"this_property": ["Our DFT code, r²SCAN single point with electric field gradients, 2 runs (14 atoms): 20 s (640 k-points) and 25 s (288 k-points) on 16 vCPUs.", "Our DFT code, r²SCAN single point (14 atoms, 288 k-points): 25 s on 16 vCPUs (Intel Xeon).", "Together these used 19 vCPU-minutes."]}}